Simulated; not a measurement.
{"formula": "Ag2HgSnSe3S", "space_group": "Cm", "property": "point defect", "of": {"defect": "Se vacancy", "site": ["Se", "2a", 0.6487, 0, 0.2159]}, "method": {"name": "DD-RSH-CAM supercell at one k-point, with the atoms held where r²SCAN+rVV10 left them after a search in PBEsol, and corrected for its size", "program": "VASP 6.6.1, with our DFT code for the band gap and the permittivities, our DFT code for the step to the valence-band top, and pydefect 0.10.1 for the correction", "known_error": "Seven anion vacancies' levels were 0.2 eV from measured ones on average. Any check of this hybrid's levels against measurement, here or in the notes, used r²SCAN's step from the supercell's highest filled level to the valence-band top. None was repeated with the hybrid's own step, which is used here. That step is calculated in our DFT code, and is taken to be the same in VASP."}, "notes": ["Those differ slightly, which adds to the error of any difference between the runs, and can by itself fail a check.", "Only the nearest neighbours are listed, so longer bonds may be left out.", "The remaining notes are on the crystal's structure and ground state.", "The ground state's two gaps alone don't show whether spin–orbit coupling has inverted the bands.", "r²SCAN+rVV10 puts Cu's and Ag's filled d levels too high, so such a compound's gap is typically 0.6 to 1.1 eV too narrow, and can close."], "caution": "Some of these results are doubtful; see the notes after them.", "values": {"host_band_gap_eV": 0.75, "stable_charges": [2, 0], "further_charges_may_be_stable": true, "transition_levels": [{"charges": "+2/0", "above_valence_band_eV": 0.31, "below_conduction_band_eV": 0.44}]}, "structure": {"cell": {"a": 8.322, "b": 8.426, "c": 7.347, "beta": 124.2}, "sites": [["Ag", "4b", 0, 0.2289, 0], ["Hg", "2a", 0.5324, 0, 0.4838], ["Sn", "2a", 1.0208, 0, 0.4839], ["Se", "2a", 0.6487, 0, 0.2159], ["Se", "4b", 0.1242, 0.2418, 0.7356], ["S", "2a", 0.146, 0, 0.2554]], "relaxed_in": "r²SCAN+rVV10", "starting_structure": "a calculated one from the Open Quantum Materials Database"}, "ground_state": {"method": "r²SCAN+rVV10", "program": "our DFT code", "energy_above_hull_meV_per_atom": 24, "magnetic_order": "none"}, "notes_on_the_results": {"notes": ["Charges from +2 to 0 were calculated, in a supercell of 48 atoms whose images lie 11.2 Å apart. There, at one mean-value k-point, away from Γ, VASP relaxed eight defect structures with PBEsol, and then, with r²SCAN+rVV10, the best at each charge that the defect held. A relaxation stops, often at its first step in the second functional, once it is predicted to gain under 4 meV more in the first or 8 meV in the second, and that gain is counted. One that runs out of steps may have up to 50 meV left. The size correction (after Kumagai and Oba) uses a static permittivity taken as 12.3 to 18.3 by axis. In our DFT code's perturbation theory with r²SCAN a polar vibration is too near zero in frequency to fix the permittivity, and that vibration is taken as real and very soft. That functional gives this crystal a direct gap of only 0.14 eV, so the permittivity is a rough one, from a coarse k-mesh that avoids the points of high symmetry. Of two sites it is on one that may not be the lowest, since their order in PBEsol at a charge of +2 turns on where the size correction is centred. Its other charges were started only there, and on another site its levels may differ.", "VASP then ran DD-RSH-CAM on three of the defect's structures and on the perfect cell, with the atoms held. Those are the states that were stable in r²SCAN or might become so, and the hybrid hasn't tested any other charge. The valence-band top is the perfect cell's highest level, moved by DD-RSH-CAM's own step from its k-point to the true top, and the gap of 0.8 eV is DD-RSH-CAM's by our DFT code. These values leave out spin–orbit coupling, which narrows the ground state's gap by 0.03 eV. The step from the perfect cell's highest filled level to the valence-band top is 0.15 eV, by two DD-RSH-CAM runs in our DFT code on r²SCAN+rVV10's structures: the perfect supercell at its one k-point, and the crystal's own cell on a k-mesh. Having only one k-point shifts that level, usually downwards through the exact exchange, and counting the step from it cancels that error. DD-RSH-CAM's share of exact exchange falls from 100% at short range to 9% at long range, which is the inverse of the crystal's electronic permittivity, and is half way between at 0.4 Å.", "As the Fermi level rises through the gap, the defect's charge goes from +2 to 0. (+2/0) lies 0.31 eV above the valence-band top and 0.44 eV below the conduction-band bottom. It takes more than one electron at once (negative U), and there the charge +1 lies 0.37 eV higher. No negative state was found to be stable in the gap.", "Counting from the valence-band top, the study from r²SCAN+rVV10's energies, in HSE06's gap of 0.6 eV, has (+2/0) at 0.20 eV. That puts (+2/0) 0.41 eV below HSE06's conduction-band bottom.", "At a charge of +2, one Sn atom nearby moves 1.1 Å away from the site, and then has 1 S at 2.39 Å and 2 Se at 2.51 Å. At a charge of 0, its nearest Sn (at first 2.57 Å away) moves about 0.6 Å inwards, its nearest Hg (at first 2.64 Å away) moves about 0.9 Å outwards, and its 2 nearest Ag (at first 2.66 Å away) move about 0.45 Å outwards.", "No run was made at a negative charge, since the search stops where PBEsol shows no level of the defect's own for more electrons, so such a state isn't ruled out."]}, "run_times": {"this_property": ["Our DFT code, r²SCAN DFPT permittivity and Born charges with their ground state (8 atoms, 180 k-points, 858-point k-mesh for the density and further k-points of its own for the field's response): 99 s on 16 vCPUs (AMD EPYC).", "Our DFT code, RPA@r²SCAN dielectric matrix at one q-point with its ground state (8 atoms, 4 k-points, 889 empty bands, 150 eV screening cutoff): 36 s on 16 vCPUs (Intel Xeon).", "Our DFT code, DD-RSH-CAM single point, 2 runs (8 atoms, 75 k-points): 1.8 to 2.8 min each on 16 vCPUs.", "Our DFT code, DD-RSH-CAM's screened stand-in single point with band energies, 2 runs (8 atoms, 75 k-points): 2.4 min (bands at 1 k-point) and 3.1 min (bands at 5 k-points) on 16 vCPUs.", "Our DFT code, r²SCAN single point, 2 runs (8 atoms): 13 s (45 k-points) and 33 s (180 k-points) on 4 vCPUs (AMD EPYC).", "Our DFT code, r²SCAN single point with band energies (8 atoms, 120 k-points, bands at 172 k-points): 24 s on 16 vCPUs (AMD EPYC).", "Our DFT code, r²SCAN single point with band energies (8 atoms, 120 k-points, bands at 5 k-points): 25 s on 4 vCPUs (AMD EPYC).", "Our DFT code, HSE06 single point with band energies, 2 runs (8 atoms, 75 k-points): 2.0 min (bands at 1 k-point) and 2.6 min (bands at 5 k-points) on 16 vCPUs.", "Our DFT code, HSE06 single point (8 atoms, 75 k-points): 5.1 min on 16 vCPUs (AMD EPYC 7571).", "Our DFT code, r²SCAN single point with band energies (8 atoms, 100 k-points, bands at 4 k-points): 12 s on 4 vCPUs (Intel Xeon 6975P-C).", "Our DFT code, r²SCAN DFPT permittivity and Born charges with their ground state (8 atoms, 45 k-points): 13 min on 4 vCPUs (Intel Xeon 6975P-C).", "Our DFT code, r²SCAN DFPT Γ-point phonons with their ground state (8 atoms, 45 k-points): 60 min on 4 vCPUs (Intel Xeon).", "pydefect, finite-size charge corrections, 9 runs: 2 to 3 s each on 4 vCPUs, summing to 21 s.", "Our DFT code, DD-RSH-CAM single point of the perfect supercell for the step to the valence-band top (48 atoms, 1 k-point): 18 s on 16 vCPUs (Intel Xeon).", "Our DFT code, DD-RSH-CAM single point with band edges for the step to the valence-band top (8 atoms, 100 k-points): 21 s on 16 vCPUs (Intel Xeon).", "Its runs, timed or not, include those on the perfect crystal, and the semilocal search for the defect's structures."]}}